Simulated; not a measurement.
{"formula": "HfIrGe", "space_group": "P-62m", "property": "relaxed structure and formation energy", "method": {"name": "r²SCAN", "program": "dft", "known_error": "On alloys and other crystals with few anions or none in our tests, it missed measured formation enthalpies by 0.05 eV per atom and volumes by 1.5% on average. Its competing phases and elements may have used any of our builds. Put on one zero, their energies agreed within 0.13 meV per atom in nine of ten, but about one magnetic run in fifty ended in another state."}, "notes": ["A learned potential took the relaxation's first steps, and DFT finished it. No distortion of lower symmetry was looked for, except any that an order of spins or orbitals brings, so the crystal may be unstable against one.", "The values with spin–orbit coupling rest on a further run, with no atom moved. All the others leave it out.", "The hull is built from a list of measured and predicted phases of these elements, in the same method. Most of those were relaxed by a learned potential and then loosely by DFT, which in a few left the potential's cell as it was.", "In our tests the cohesive energies of 22 transition metals missed by 0.4 eV per atom on average, and a compound carries its elements' errors in proportion.", "The states at the Fermi level are averaged over about 0.1 eV.", "A label such as Ir1 counts that element's sites, in the structure's order.", "The formation energy is relative to hcp Hf, fcc Ir and diamond Ge."], "values": {"formation_energy_eV_per_atom": -0.879, "energy_above_hull_meV_per_atom": 15, "cohesive_energy_eV_per_atom": 6.67, "band_gap_eV": 0.0, "states_at_fermi_level_per_eV_per_atom": 0.13, "unenhanced_sommerfeld_coefficient_mJ_per_K2_per_mol_of_atoms": 0.32, "density_g_per_cm3": 14.46, "volume_Å3_per_atom": 16.97, "magnetic_order": "none", "formation_energy_with_spin_orbit_eV_per_atom": -0.883, "band_gap_with_spin_orbit_eV": 0.0, "states_at_fermi_level_with_spin_orbit_per_eV_per_atom": 0.14, "dimensions_of_bonding": 3, "is_polar": false, "nearest_neighbours_Å": {"Ir–Ge": 2.58, "Hf–Ir": 2.75}, "neighbours": {"Hf": "5 Ir (1 at 2.75 and 4 at 2.81 Å), 6 Ge (2 at 3.00 and 4 at 3.02 Å) and 2 Hf at 3.61 Å", "Ir1": "6 Ge at 2.58 Å and 3 Hf at 2.75 Å", "Ir2": "3 Ge at 2.61 Å and 6 Hf at 2.81 Å", "Ge": "4 Ir (2 at 2.58 and 2 at 2.61 Å) and 6 Hf (2 at 3.00 and 4 at 3.02 Å)"}, "shortest_distances_of_other_pairs_Å": {"Ge–Ge": 3.2, "Ir–Ir": 3.61}, "lowest_mixture_of_other_formulas": [{"formula": "Hf4Ir7Ge6", "space_group": "Im-3m", "share_of_atoms": 0.567, "formation_energy_eV_per_atom": -0.786, "structure_is_by_analogy": true}, {"formula": "Hf2IrGe", "space_group": "Pmmn", "share_of_atoms": 0.267, "formation_energy_eV_per_atom": -0.903, "structure_is_from": "our own calculations"}, {"formula": "Hf2IrGe2", "space_group": "P4/mbm", "share_of_atoms": 0.167, "formation_energy_eV_per_atom": -0.777, "structure_is_from": "Alexandria"}], "energy_above_that_mixture_meV_per_atom": -64}, "measured": ["Measured on GeHfIr (Pnma): band gap 0 eV (a metal, no gap)."], "structure": {"cell": {"a": 6.99, "c": 3.609}, "sites": [["Hf", "3f", 0.3934, 0, 0], ["Ir", "1a", 0, 0, 0], ["Ir", "2d", "1/3", "2/3", 0.5], ["Ge", "3g", 0.7359, 0, 0.5]], "relaxed_in": "r²SCAN", "before_relaxation": {"source": "a calculated one from the Open Quantum Materials Database", "space_group": "P-62m", "cell": {"a": 7.024, "c": 3.63}, "sites": [["Hf", "3f", 0.3955, 0, 0], ["Ir", "1a", 0, 0, 0], ["Ir", "2d", "1/3", "2/3", 0.5], ["Ge", "3g", 0.7372, 0, 0.5]]}}, "notes_on_the_results": {"notes": ["The crystal lies 15 meV per atom above another structure of this formula, one from the Materials Project in space group Pnma. That structure has a formation energy of −0.895 eV per atom and 16.4 Å³ per atom, and is listed with 12 atoms in its primitive cell. On its own mesh of k-points, that structure's gap is zero in r²SCAN. The Materials Project or the COD lists a sample in that space group.", "The relaxed crystal is itself among the listed phases, one built by analogy with a form of HfIrSn.", "No lower state came from starting with parallel spins."]}, "run_times": {"relaxation_and_ground_state": ["The learned potential PET-MAD, first guess at the structure, which DFT may not use (9 atoms): 16 s on 4 vCPUs (Intel Xeon).", "r²SCAN single point, 5 runs (9 atoms): from 15 s (250 k-points, light settings) to 33 s (686 k-points) on 4 vCPUs (Intel Xeon), summing to 2.1 min.", "r²SCAN relaxation (9 atoms, 270 k-points, 5 steps): 50 s on 4 vCPUs (Intel Xeon).", "r²SCAN relaxation (9 atoms, 686 k-points, 5 steps): 10 s on 16 vCPUs (AMD EPYC).", "r²SCAN single point with band energies (9 atoms, 396 k-points, bands at 148 k-points): 21 s on 16 vCPUs (Intel Xeon).", "r²SCAN single point with density of states (9 atoms, 200 k-points, 1,600-point k-mesh for the density of states): 52 s on 4 vCPUs (Intel Xeon).", "r²SCAN+SOC single point with density of states (9 atoms, 200 k-points, 1,600-point k-mesh for the density of states): 63 s on 16 vCPUs (Intel Xeon).", "Together these used 41 vCPU-minutes."]}}